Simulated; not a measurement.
{"formula": "CsEuW2O8", "space_group": "C2/c", "property": "Mössbauer parameters", "of": {"nucleus": "151Eu"}, "method": {"name": "r²SCAN", "program": "dft", "known_error": "In our tests its isomer shifts missed 26 measured ones by 1.3 mm/s on average, of a range of 14."}, "notes": ["The parameters are for atoms at rest. Velocities are for the γ ray of 21.54 keV. The coupling is eQVzz, for the ground level's tabulated quadrupole moment Q of +903 mb (Stone, IAEA, INDC(NDS)-0833, 2021).", "The isomer shift is against EuF₃, from the density at the nucleus by a straight line that is fitted to the measured shifts of 26 sites. It spreads the shifts of Eu(II) about half as widely again as they are measured. For Eu(III) it has held only in oxides and a fluoride. Beside Cl and Br, r²SCAN left that ion partly divalent, and its shift 4 mm/s too low. We haven't compared this nucleus's calculated couplings with measured ones.", "Spin–orbit coupling is left out, which can move the gradients at and beside Eu and W. In our tests it moved some heavy elements' by next to nothing, and Bi's in Bi₂Se₃ by over half.", "The gradients are those of the magnetic state, whose order, uneven filling of the orbitals or slight distortion can give a site a gradient or an asymmetry that the structure's symmetry forbids.", "The line was fitted to shifts from −13.6 to +0.8 mm/s, so one outside that range may be further off.", "The remaining notes are on the crystal's structure and ground state.", "r²SCAN puts Eu's filled 4f levels too high, which narrows the gap of a compound of divalent Eu or closes it, and its volume can be 5% too small. It also binds trivalent Eu too weakly, by about 0.6 eV for each Eu atom beyond its usual error, in our test against measurement.", "Beside the open 4f shell of trivalent Ce, Eu or Yb, the gap in r²SCAN usually opens at the 4f levels, and was 4 to 8 times too narrow in our tests on five oxides.", "r²SCAN can choose the wrong magnetic order, or give one to a crystal that really has none."], "caution": "The crystal's structure or ground state is in some doubt; see the notes after the results.", "structure": {"cell": {"a": 10.793, "b": 10.719, "c": 7.663, "beta": 130.19}, "sites": [["Cs", "4e", 0, 0.196, 0.25], ["Eu", "4e", 0, 0.7721, 0.25], ["W", "8f", 0.1916, 0.4974, 0.7272], ["O", "8f", 0.024, 0.3946, 0.9717], ["O", "8f", 0.1355, 0.0773, 0.7029], ["O", "8f", 0.1847, 0.4338, 0.4313], ["O", "8f", 0.2292, 0.1558, 0.1367]], "relaxed_in": "r²SCAN", "starting_structure": "a calculated one from the Materials Project"}, "values": {"sites": {"Eu": {"isomer_shift_mm_per_s": 1.0, "quadrupole_coupling_mm_per_s": null}}}, "ground_state": {"method": "r²SCAN", "program": "dft", "energy_above_hull_meV_per_atom": 0, "magnetic_order": "antiferromagnetic"}, "notes_on_the_results": {"notes": ["At Eu the calculation gives a quadrupole coupling eQVzz of −13.42 mm/s, from Vzz = −10.7 along b and η = 0.90, with Vzz in 10²¹ V/m².", "No quadrupole coupling is given as a value, since the f shell isn't half full, and this calculation can't be relied on for which of its orbitals are filled.", "No hyperfine field is given, since in our tests at Eu and Gd its contact part was 3 to 8 times the whole measured field.", "The remaining notes are on the crystal's structure and ground state.", "Learned potentials relaxed some other structures of this formula and put them higher, and DFT didn't calculate them, so one may still be lower.", "Its Eu has a moment of about 6 μB, which marks it as trivalent, or nearly so. The real trivalent ion has no moment in its ground state, since its orbital moment, which is left out here, cancels its spin. r²SCAN also puts its one empty majority-spin 4f level at or just above the Fermi level, which closes any real gap or makes it far too narrow."]}, "run_times": {"this_property": ["r²SCAN single point with electric field gradients, with its SCF unconverged (48 atoms, 64 k-points, spin-polarised): 10 min on 16 vCPUs (Intel Xeon).", "r²SCAN single point with electric field gradients (48 atoms, 64 k-points, spin-polarised): 7.2 min on 32 vCPUs (Intel Xeon).", "Together these used 6.5 vCPU-hours."]}}